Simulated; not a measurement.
{"formula": "NbN", "space_group": "I4_1md", "property": "Raman spectrum", "method": {"name": "harmonic modes at Γ, from force constants, Born charges and Raman tensors by perturbation theory in r²SCAN, with Placzek's formula for a powder's areas at 532 nm and 300 K, off resonance", "program": "The DFT code, with our own scripts for the modes, their symmetries and their areas", "known_error": "In our tests on 40 insulators, half of 110 measured Raman lines were met within 1.4%, and nine in ten within 7%; the line of largest area was the one that is measured strongest in 8 of 10 crystals (whose spectra we took from memory), and no efficiency was set against a measured one."}, "notes": ["Strongest means of largest area. Widths aren't calculated, and a narrow line may stand taller.", "Only a few kinds of bond are examined in naming a mode's motion, so it may also stretch others.", "Polar modes are given at their transverse frequencies, with only the Raman area that is scattered within about 15 cm⁻¹ of those. Their longitudinal and oblique waves scatter at other frequencies, and are left out of the lines, the total and the shares.", "Stability away from Γ wasn't calculated."], "caution": "Some of these results are doubtful; see the notes after them.", "values": {"lines_allowed_by_symmetry": 6, "strongest_line_cm-1": 529, "strongest_line_percent_of_area": 57, "strongest_line_efficiency_1e-9_per_cm_per_sr": 4800, "total_efficiency_1e-9_per_cm_per_sr": 8400, "lines": [{"frequency_cm-1": 220, "symmetry": "E", "area_percent_of_strongest": "<1", "kinetic_energy_and_motion": "Nb 96%"}, {"frequency_cm-1": 363, "symmetry": "B1", "area_percent_of_strongest": 3, "kinetic_energy_and_motion": "Nb 97%"}, {"frequency_cm-1": 514, "symmetry": "E", "area_percent_of_strongest": 38, "kinetic_energy_and_motion": "N 94%; stretches Nb–N"}, {"frequency_cm-1": 529, "symmetry": "A1", "area_percent_of_strongest": 100, "kinetic_energy_and_motion": "N 87%; stretches Nb–N"}, {"frequency_cm-1": 531, "symmetry": "E", "area_percent_of_strongest": 25, "kinetic_energy_and_motion": "N 89%; stretches Nb–N"}, {"frequency_cm-1": 585, "symmetry": "B1", "area_percent_of_strongest": 10, "kinetic_energy_and_motion": "N 97%"}], "optical_modes_by_where_symmetry_allows_them": {"Raman": "2B1", "Raman and infrared": "A1 + 3E"}, "mean_electronic_permittivity": 22.2}, "structure": {"cell": {"a": 2.904, "c": 10.308}, "sites": [["Nb", "4a", 0, 0, 0], ["N", "4a", 0, 0, 0.4184]], "relaxed_in": "r²SCAN", "starting_structure": "a calculated one from the Alexandria database"}, "ground_state": {"method": "r²SCAN", "program": "dft", "energy_above_hull_meV_per_atom": 40, "magnetic_order": "none"}, "notes_on_the_results": {"notes": ["A spectrum might not resolve the strongest and the line at 530.7 cm⁻¹. As one line, they would have an efficiency of 5948 × 10⁻⁹ per cm and steradian, but only vibrations that symmetry makes equal count as one line here.", "In the vibration at 529 cm⁻¹, with the largest move of an atom taken as 0.1 Å, the first-order changes of length include −0.04 to +0.09 Å for Nb–N (2.22 to 2.26 Å long, and changing most at 2.26).", "With a least direct gap of only 0.86 eV in r²SCAN, the Raman strengths are rough, and in our test a gap of 1.2 eV gave ZnO the wrong strongest line. They grow fast as a gap narrows, so any error in the gap shows in them, and a laser of 2.33 eV that is near the real gap, or above it, gives other strengths, by resonance.", "The remaining notes are on the crystal's structure and ground state.", "The crystal lies 40 meV per atom above another structure of this formula, one built by analogy with a form of TaN, in space group P-62m.", "Another structure of this formula, one from the Materials Project in space group P-6m2, lies 34 meV per atom below the crystal.", "At its size, the gap in r²SCAN is typically 20 to 40% too narrow, by our tests, and can be under half the real one."]}, "run_times": {"this_property": ["r²SCAN DFPT Γ-point phonons, permittivity and Born charges with their ground state (4 atoms, 512 k-points, 4,096-point k-mesh for the density and further k-points of its own for the field's response): 2.2 min on 4 vCPUs (Intel Xeon).", "r²SCAN DFPT Raman tensors and χ⁽²⁾ with their ground state (4 atoms, 8×8×8 k-mesh, 21×21×21 k-mesh for the density and further k-points of its own for the field's response): 2.0 min on 16 vCPUs (Intel Xeon).", "Together these used 40 vCPU-minutes."]}}